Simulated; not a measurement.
{"formula": "CoTi3Sn2(PO4)6", "space_group": "P1", "property": "effective masses", "method": {"name": "r²SCAN+U without spin–orbit coupling or phonons, as the bare bands' conductivity masses, averaged over each edge's carriers at 300 K", "program": "The DFT code and BoltzTraP2 26.3.1"}, "notes": ["A carrier's mass is the harmonic mean over directions.", "The distance to the next band is the least at one k-point, among the states within 0.1 eV of the edge.", "A density-of-states mass is that of one band with both spins which would hold as many carriers.", "The moments are held in their order, which a real crystal may have lost at 300 K. Another order, even of nearly the same energy, can halve or double a heavy mass.", "Values are capped at 50 mₑ. A heavier mass is only rough, and the interpolation's noise can make it far too light.", "These masses can depend strongly on the U, and with the same U two codes differed by a quarter in one of our tests. Real carriers in such a crystal may hop as small polarons, which are left out.", "Coordinates of k are in the reciprocal axes of the conventional cell.", "The remaining notes are on the crystal's structure and ground state.", "In our tests on oxides, the gap in r²SCAN with a U missed measured ones by 0.5 eV on average, and was about as often too wide as too narrow.", "r²SCAN+U can choose the wrong magnetic order, or give one to a crystal that really has none.", "With a U, an order of the d orbitals can distort a crystal far more than it really does."], "caution": "Some of these results are doubtful; see the notes after them.", "values": {"electron_mass_mₑ": "over 50", "electron_masses_by_direction_mₑ": {"at 6° from the normal to the ab plane": "over 50", "at 11° from a": "over 50", "at 20° from [110]": "over 50"}, "electron_density_of_states_mass_mₑ": 27, "effective_density_of_conduction_states_at_300_K_per_cm3": 3.5e+21, "conduction_bottom_at": "zone-boundary point k = (−0.5, 0.5, 0.5)", "distance_to_the_next_conduction_band_of_its_spin_eV": 0.0, "distance_to_the_conduction_bottom_of_the_other_spin_eV": 0.0, "hole_mass_mₑ": "over 50", "hole_masses_by_direction_mₑ": {"at 10° from [10−1]": "over 50", "at 7° from [101]": "over 50", "at 6° from the normal to the ac plane": "over 50"}, "hole_density_of_states_mass_mₑ": 13, "effective_density_of_valence_states_at_300_K_per_cm3": 1.2e+21, "valence_top_at": "zone-boundary point k = (0, 0, 0.5)", "distance_to_the_next_valence_band_of_its_spin_eV": 0.05, "distance_to_the_valence_top_of_the_other_spin_eV": 0.44}, "structure": {"cell": {"a": 8.331, "b": 8.35, "c": 9.147, "alpha": 90.12, "beta": 117.02, "gamma": 119.92}, "sites": [["Co", "1a", 0, 0, 0], ["Ti", "1a", 0.3698, 0.1873, 0.5601], ["Ti", "1a", 0.3878, 0.6968, 0.0866], ["Ti", "1a", 0.9749, 0.4896, 0.4669], ["Sn", "1a", 0.6467, 0.3259, 0.9766], ["Sn", "1a", 0.7324, 0.87, 0.6053], ["P", "1a", 0.1746, 0.7998, 0.2734], ["P", "1a", 0.1873, 0.8794, 0.7771], ["P", "1a", 0.4623, 0.5872, 0.778], ["P", "1a", 0.4705, 0.381, 0.2724], ["P", "1a", 0.8912, 0.0955, 0.2726], ["P", "1a", 0.8964, 0.3138, 0.7783], ["O", "1a", 0.008, 0.868, 0.7981], ["O", "1a", 0.0713, 0.49, 0.9358], ["O", "1a", 0.0808, 0.6154, 0.325], ["O", "1a", 0.0813, 0.7326, 0.6107], ["O", "1a", 0.0841, 0.1131, 0.44], ["O", "1a", 0.2559, 0.5283, 0.6113], ["O", "1a", 0.3215, 0.0827, 0.7585], ["O", "1a", 0.3228, 0.1963, 0.1279], ["O", "1a", 0.3231, 0.975, 0.4404], ["O", "1a", 0.3304, 0.8066, 0.2239], ["O", "1a", 0.3451, 0.8608, 0.9344], ["O", "1a", 0.4175, 0.532, 0.2257], ["O", "1a", 0.4417, 0.5855, 0.9348], ["O", "1a", 0.4587, 0.35, 0.4376], ["O", "1a", 0.5119, 0.4337, 0.7585], ["O", "1a", 0.6518, 0.7867, 0.8002], ["O", "1a", 0.6733, 0.2439, 0.7587], ["O", "1a", 0.6916, 0.8917, 0.223], ["O", "1a", 0.7073, 0.47, 0.3258], ["O", "1a", 0.8536, 0.2423, 0.325], ["O", "1a", 0.8778, 0.3552, 0.6121], ["O", "1a", 0.9291, 0.1466, 0.7991], ["O", "1a", 0.9392, 0.1348, 0.1322], ["O", "1a", 0.994, 0.8068, 0.1322]], "relaxed_in": "r²SCAN+U (U = 2.3 eV on Co and 1.4 eV on Ti)", "starting_structure": "a calculated one from the Materials Project"}, "ground_state": {"method": "r²SCAN+U", "program": "dft", "energy_above_hull_meV_per_atom": 5, "magnetic_order": "ferromagnetic", "kind_of_order_is_decided_in_this_method": false}, "notes_on_the_results": {"notes": ["The conduction band comes within 0.02 eV of its bottom at a point near k = (−0.2, 0.33, 0.4) too.", "Electrons, whose edge lies at the zone-boundary point k = (−0.5, 0.5, 0.5): 110 mₑ at 6° from the normal to the ab plane, 120 at 11° from a and 130 at 20° from [110], with a harmonic mean of 120. Their band comes within 0.02 eV of that edge at a point near k = (−0.2, 0.33, 0.4), where the gap counts as direct. Their density-of-states mass, that of one band with both spins which would hold as many carriers as all their valleys do, is 27.0 mₑ. At the edge's own wavevector, the next band of its spin lies 0.06 eV higher. Among the states within 0.1 eV of the edge, that vertical distance falls to zero. The other spin's edge lies at about the same level.", "The valence band comes within 0.02 eV of its top at a point near k = (−0.2, 0.33, 0.4) too.", "Holes, whose edge lies at the zone-boundary point k = (0, 0, 0.5): 64 mₑ at 10° from [10−1], 150 at 7° from [101] and 370 at 6° from the normal to the ac plane, with a harmonic mean of 120. Their band comes within 0.02 eV of that edge at a point near k = (−0.2, 0.33, 0.4), where the gap counts as direct. Their density-of-states mass, that of one band with both spins which would hold as many carriers as all their valleys do, is 13.0 mₑ. At the edge's own wavevector, the next band of its spin lies 0.07 eV lower. Among the states within 0.1 eV of the edge, that vertical distance falls to about 0.05 eV. The other spin's edge lies about 0.44 eV lower.", "A check of the slopes at some points suggests that the interpolation makes the electrons about 10% too heavy.", "The remaining notes are on the crystal's structure and ground state.", "The crystal's structure is within 0.1 Å of space group R3.", "The crystal's relaxation began in space group R3 with 36 atoms in the primitive cell, and didn't keep that symmetry.", "The magnetic order is undecided, since the lowest states are too close to rank with confidence. The spins lie 8.3 Å or more apart and hardly couple, so they would be paramagnetic at all but the lowest temperatures."], "on_the_method": {"known_error": "We have no test on magnets or on bands as narrow as its electrons' and holes', whose masses depend strongly on the functional and the U, and whose real carriers often hop as small polarons."}}, "run_times": {"this_property": ["r²SCAN+U single point with band energies, 5 runs (36 atoms, 80 k-points, spin-polarised): from 68 s (bands at 1 k-point) to 6.8 min (bands at 320 k-points) on 16 vCPUs, summing to 19 min.", "BoltzTraP2, band interpolation and Boltzmann transport (36 atoms, 17 bands, 109 irreducible k-points): 5 s on 4 vCPUs (AMD EPYC).", "Together these used 5.0 vCPU-hours."]}}